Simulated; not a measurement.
{"formula": "K2CeTa5O15", "space_group": "P4/mbm", "property": "band gap and magnetic moments under pressure", "method": {"name": "r²SCAN+U (U = 1 eV on Ce), from cells of slightly less and more volume with the shape and atoms relaxed, at 0 K", "program": "dft", "known_error": "In our tests of r²SCAN on nine mostly stiff crystals without moments, the gap's dE/d ln V was on average 1.0 eV from the measured one and its dE/dP 7 meV per GPa, though a soft crystal's error per GPa can be many times that, and those tests say nothing of a magnet's slopes."}, "notes": ["The slopes leave out spin–orbit coupling, which can change them.", "The remaining notes are on the crystal's structure and ground state.", "In our tests on UO₂, CeO₂ and CeF₃, the gap in r²SCAN+U was about 1 to 3 eV too narrow (against the measured gaps in Chen and Kaltsoyannis, J. Phys. Chem. C 126, 11426, 2022; Lukens et al., Chemical Science, 2023; and Itoh et al., Journal of Luminescence, 2009).", "r²SCAN+U can choose the wrong magnetic order, or give one to a crystal that really has none."], "caution": "The crystal's structure or ground state is in some doubt; see the notes after the results.", "structure": {"cell": {"a": 12.591, "c": 3.918}, "sites": [["K", "4g", 0.1695, 0.6695, 0], ["Ce", "2a", 0, 0, 0], ["Ta", "2c", 0, 0.5, 0.5], ["Ta", "8j", 0.0766, 0.2139, 0.5], ["O", "2d", 0, 0.5, 0], ["O", "4h", 0.2835, 0.7835, 0.5], ["O", "8i", 0.0776, 0.1937, 0], ["O", "8j", 0.0019, 0.6573, 0.5], ["O", "8j", 0.0611, 0.8672, 0.5]], "relaxed_in": "r²SCAN+U (U = 1 eV on Ce)", "starting_structure": "a calculated one from the Materials Project"}, "values": {"gap_slope_with_pressure_meV_per_GPa": -14.1, "gap_slope_with_log_volume_eV": 2.55, "least_direct_gap_slope_with_log_volume_eV": 2.12, "log_moment_slope_with_log_volume": null, "hydrostatic_bulk_modulus_GPa": 181}, "ground_state": {"method": "r²SCAN+U", "program": "dft", "energy_above_hull_meV_per_atom": 0, "band_gap_eV": 1.26, "band_gap_with_spin_orbit_eV": 1.19, "magnetic_order": "ferromagnetic", "kind_of_order_is_decided_in_this_method": false}, "notes_on_the_results": {"notes": ["With 2% less and more volume (steps of 0.02 in ln V), and the shape and atoms relaxed, in the same magnetic order, the pressure changes by +3.73 and −3.51 GPa, which is a bulk modulus of 181 GPa. Each 1% of volume changes a by 0.37% and c by 0.27%.", "The r²SCAN+U gap changes by −51 meV when squeezed and by +51 meV when stretched, so dE/d ln V is 2.55 eV and dE/dP is −14.1 meV per GPa.", "The least direct gap changes by −42 meV when squeezed and by +43 meV when stretched, so its dE/d ln V is 2.12 eV and its dE/dP is −11.7 meV per GPa.", "The moments are too weak for a slope, at 0.047 μB per atom. From the squeezed cell to the stretched one, the integral of the spin density's size is 0.047, 0.047 and 0.047 μB per atom.", "The remaining notes are on the crystal's structure and ground state.", "The magnetic order is undecided, since the lowest states are too close to rank with confidence."]}, "run_times": {"this_property": ["r²SCAN+U relaxation in a fixed cell, 5 runs (46 atoms, 90 k-points, spin-polarised): from 4.7 min (4 steps) to 8.3 min (7 steps) on 16 vCPUs (AMD EPYC), summing to 34 min.", "r²SCAN+U single point with band energies, 3 runs (46 atoms, 90 k-points, bands at 14 k-points, spin-polarised): 88 s to 2.7 min each on 16 vCPUs (AMD EPYC), summing to 6.0 min.", "Together these used 11 vCPU-hours."]}}